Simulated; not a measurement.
{"step": "HF* → F* + H*", "covered_by": "F*, 8 in the cell, or 7.8 a nm²", "face": "Ir(111)", "about": "Part of a network of reactions for the thermal atomic layer deposition of Ir on itself. The slab was cut from the crystal at rev-vdW-DF2's lattice (a = 3.859 Å), and is 11.1 Å thick, with its lowest 67% of atoms held. In rev-vdW-DF2's tests of this slab with Cl, CO and an adatom, a finer k-mesh than the energies' moved an energy of adsorption by up to 0.02 eV (1.0%), a wider cell (where the site was the same) by 0.05 eV (2.3%), and more held layers by 0.06 eV (2.9%), where the percentages are of those energies' mean size.", "method": "Plane-wave PAW DFT in our DFT code. rev-vdW-DF2 made the structures and vibrations, from starts that learned potentials proposed, and r²SCAN+rVV10, optB88-vdW and RPBE are single points on those structures. optB88-vdW is close kin to rev-vdW-DF2, so their agreement shows little. RPBE has no dispersion, so it binds large fragments too weakly, to the slab and to each other. A star marks what is adsorbed. Energies are electronic, with no zero-point energy unless they say so. PET-MAD ran with D3 dispersion. The slab is Ir96, with its lowest 64 atoms held, in a cell of 1.03 nm² by 27.5 Å, with a dipole correction. Its k-mesh is 2×2 shifted for structures and 3×3 shifted for energies, which are extrapolated from a Gaussian smearing of 0.2 eV. Each energy had a search for lower electronic states. rev-vdW-DF2's also tested for a magnet, and the other methods have spin only where it found one. In a bond or a structure the slab's atoms are marked (s) and the layer's (l), and z is from the slab's highest atom under the layer alone. Atoms count as bonded within 1.22 times the sum of their covalent radii plus 0.1 Å, and hollows of different stacking aren't told apart. Wavenumbers are with the slab held still, so by the reduced mass the stretch of a bond to one of its atoms is too low, by up to about half where that atom is much the lighter. The layer is held still too, so the stretch of a heavy atom's bond to one of its light atoms can be several times too low. The layer's copies are spectators, and whatever the equation names is added to them. Every structure has that same count, which stay whole on the slab but are arranged anew, and its energy is taken against the layer alone, as its own search arranged it, which needn't be the lowest way. What is added can squeeze the spectators into the rest of a small cell, which can cost more than on a wide face at this coverage. Only a metal atom that is added, bare or in a complex, may bond to spectators, and not if one of its ligands is their like. Any other bond to one counts as another species, and so as another step. Whether such a layer would form, or last at a process's temperature, isn't tested here. Each reactant and product is at its lowest found, in a cell of its own with the whole layer.", "the_layer_alone_in_rev-vdW-DF2": {"copies_by_their_bonds": {"F to 1 Ir": 8}}, "search": "The learned potential PET-MAD began 18 scans and 40 guesses with the bonds half made, tried tops in 64 further arrangements of the spectators, and refined the lowest. DFT tried 2 of its lowest paths, and a lower one may exist. Moves between sites, of the spectators too, are taken to be faster than the step.", "known_errors": ["Against 15 barriers of small molecules on Ru, Rh, Ir and NiAl, derived from measurements (three are those of functionals that match molecular beams, one of them RPBE), the mean absolute error was 0.41 eV (46% of the mean size) in rev-vdW-DF2, 0.50 (55%) in r²SCAN+rVV10, 0.35 (39%) in optB88-vdW and 0.16 (18%) in RPBE. On average rev-vdW-DF2 put the 7 from the gas 0.56 eV (77%) too low, the 5 splittings on the surface 0.29 eV (31%) too low and the 3 recombinations 0.28 eV (22%) too high. In rev-vdW-DF2, 29 differences between them of over 0.2 eV (0.87 on average) were 58% off, and 86% had the right sign. So rev-vdW-DF2 missed our pass mark (0.2 eV and 25%, with differences under 50% off and 85% right in sign). RPBE met it. Trends between faces are barely tested. No measured case had a halogen, a precursor or a large ligand, or was on Mo or a silicide.", "That check is of clean faces. Among spectators only two values were checked, water's binding among O on Ru and CO's barrier to burning among O on Rh (with 0.44 of a layer, against the measured 0.5), and the mean absolute error was 0.18 eV (20% of the mean size) in rev-vdW-DF2, 0.33 (37%) in r²SCAN+rVV10, 0.18 (21%) in optB88-vdW and 0.27 (30%) in RPBE. These are too few for a pass.", "A lower arrangement may exist. A fragment that is no step's reactant has seldom had such a start.", "Of 161 random states and tops on covered faces, a search twice as long from another seed found one lower by over 0.1 eV for 29 (18%), by 1.12 eV at most, and only a higher one for 25. It found one for 1 of the 2 that had none.", "In 14 random cases with no spin in the narrower cells, VASP's r²SCAN+rVV10 gave the saddles' heights over their two ends within 0.008 eV of this program's on average (1.0% of their mean size), and 0.04 eV at worst."], "outcome": "On the lowest proposed path DFT couldn't converge this step's saddle, so the barrier is only an estimate, which may be too high or too low. The top is no stationary point: DFT relaxed it with its reacting coordinates held where PET-MAD's path was highest, and with springs on any other bond within the adsorbate that was about to part. ", "top_above_the_free_molecule_eV": {"clean": {"rev-vdW-DF2": 0.34, "r²SCAN+rVV10": 0.22, "optB88-vdW": 0.34, "RPBE": 0.74}}, "top_above_the_products_eV": {"clean": {"rev-vdW-DF2": 0.58, "r²SCAN+rVV10": 0.68, "optB88-vdW": 0.63, "RPBE": 0.62}}, "in_rev-vdW-DF2": {"apart": {"F*": "F to 1 Ir", "H*": "H to 1 Ir"}, "at_the_top": {"bonds_to_the_slab_Å": {"F1–Ir(s)": [2.06], "H2–Ir(s)": [1.75]}, "bader_charge_e": -0.26, "bader_charges_e": {"F1": -0.54, "H2": 0.28}, "work_function_eV": {"the_layer_alone": 7.64, "with_it": 7.77}, "wavenumbers_cm-1": "860i 144 252 477 561 1109", "to_the_nearest_spectators_Å": ["F1–F(l) 2.72", "F1–F(l) 3.08", "H2–F(l) 3.43"], "structure_Å": "F1 0.00 0.00 1.97; H2 0.62 1.12 1.45; Ir(s) -0.35 -0.36 -0.03; Ir(s) 1.02 2.01 0.00; F(l) -1.77 2.06 1.89; F(l) -3.05 -0.37 1.89; F(l) -0.34 4.39 1.91"}}, "notes": ["HF* has no energy on this layer, as no calculation of it there had given one."], "run_times": ["a search for a fragment's layers with the learned potential PET-MAD (118 atoms): 2,085 s on 16 vCPUs (AMD EPYC).", "anneals by molecular dynamics, and relaxations with a learned potential, and not DFT (104 atoms): 139 s on one shared H100.", "relaxations with a learned potential, and not DFT (104 atoms): 1 s on one shared H100.", "rev-vdW-DF2 relaxation of a slab in our DFT code, 4 runs (104 atoms): 63 to 92 s each on 16 vCPUs (AMD EPYC).", "rev-vdW-DF2 single point on a slab in our DFT code, with a search for lower electronic states, 3 runs (104 to 106 atoms): 214 to 579 s each on 16 vCPUs (AMD EPYC, Intel Xeon).", "a search for a fragment's poses with the learned potential PET-MAD (98 atoms): 159 s on 16 vCPUs (AMD EPYC).", "a search for a step's saddles with the learned potential PET-MAD, 2 runs (98 to 106 atoms): 999 to 1,379 s each on 16 vCPUs (AMD EPYC).", "a search for a fragment's poses among spectators with the learned potential PET-MAD (106 atoms): 362 s on 16 vCPUs (AMD EPYC).", "rev-vdW-DF2 search for a saddle and its ends in our DFT code, with the learned potential PET-MAD choosing the steps (106 atoms): 2,116 s on 16 vCPUs (AMD EPYC).", "r²SCAN+rVV10 single point on a slab in our DFT code, with a search for lower electronic states, 2 runs (104 to 106 atoms): 203 to 370 s each on 16 vCPUs (AMD EPYC, Intel Xeon).", "optB88-vdW single point on a slab in our DFT code, with a search for lower electronic states, 2 runs (104 to 106 atoms): 80 to 107 s each on 16 vCPUs (AMD EPYC, Intel Xeon).", "RPBE single point on a slab in our DFT code, with a search for lower electronic states, 2 runs (104 to 106 atoms): 52 to 74 s each on 16 vCPUs (AMD EPYC).", "rev-vdW-DF2 force constants of an adsorbate by finite differences in our DFT code (106 atoms): 691 s on 16 vCPUs (Intel Xeon)."]}